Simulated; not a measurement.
{"formula": "Y2HfIr4Ga3", "space_group": "P-4m2", "property": "plasma frequency and Fermi velocity", "method": {"name": "r²SCAN", "program": "The DFT code and BoltzTraP2 26.3.1", "known_error": "In our tests on 28 metals, its plasma frequencies missed the measured ones by 13% in the median and were mostly too high, most of all in the magnets Fe and FeSn, at 1.7 and 2.6 times the measured."}, "notes": ["BoltzTraP2 interpolated the bands from 126 irreducible k-points. The sums over the Fermi surface are at 300 K, without spin–orbit coupling. The plasma frequency is Drude's, unscreened. All electrons are taken to have one mean free path λ, which isn't calculated. Correlations that make electrons heavier are left out."], "structure": {"cell": {"a": 4.152, "c": 10.86}, "sites": [["Y", "2g", 0, 0.5, 0.2803], ["Hf", "1a", 0, 0, 0], ["Ir", "1c", 0.5, 0.5, 0.5], ["Ir", "1d", 0, 0, 0.5], ["Ir", "2g", 0, 0.5, 0.8524], ["Ga", "1b", 0.5, 0.5, 0], ["Ga", "2g", 0, 0.5, 0.6237]], "relaxed_in": "r²SCAN", "starting_structure": "a calculated one from the Alexandria database"}, "values": {"plasma_frequency_eV": 3.14, "rms_fermi_velocity_1e5_m_per_s": 4.13, "resistivity_times_mean_free_path_1e-16_ohm_m2": 21.2, "lowest_plasma_frequency_eV": 2.12, "highest_plasma_frequency_eV": 3.54, "resistivity_times_mean_free_path_along_best_axis_1e-16_ohm_m2": 16.6, "resistivity_times_mean_free_path_along_worst_axis_1e-16_ohm_m2": 47.9}, "ground_state": {"method": "r²SCAN", "program": "dft", "energy_above_hull_meV_per_atom": 66, "magnetic_order": "none"}, "notes_on_the_results": {"notes": ["The plasma frequency is 3.54 eV in the ab plane and 2.12 along c, with a root mean square of 3.14. On their own k-mesh, these sums have 0.41 states per eV and atom at the Fermi level.", "The resistivity times λ is 16.6 × 10⁻¹⁶ Ω m² in the ab plane and 47.9 along c, with a harmonic mean of 21.2."]}, "run_times": {"this_property": ["r²SCAN single point with band energies (10 atoms, 256 k-points, bands at 50 k-points): 60 s on 4 vCPUs (Intel Xeon).", "r²SCAN single point with band energies, 2 runs (10 atoms, 256 k-points): 8 s (bands at 126 k-points) and 22 s (bands at 320 k-points) on 16 vCPUs (AMD EPYC).", "BoltzTraP2, band interpolation and Boltzmann transport, 2 runs (10 atoms, 10 bands): 4 s (50 irreducible k-points) and 5 s (126 irreducible k-points) on 4 vCPUs (AMD EPYC).", "Together these used 13 vCPU-minutes."]}}